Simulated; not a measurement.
{"material": "TiCr₂ on N-terminated diamond(001)", "family": "contacts to diamond", "design": {"semiconductor": "diamond", "face": "(001)", "contact": "TiCr2", "termination": "N"}, "name": "TiCr₂ on N-terminated diamond(001)", "semiconductor": "diamond", "semiconductor_face": "(001)", "contact": "TiCr2", "contact_structure": "relaxed from COD 1525361", "contact_space_group": "P6_3/mmc", "spin": "none, so any magnetic order is left out", "terminating_element": "N", "segregated_element": null, "method": "Periodic cells of alternating semiconductor and contact, each with two interfaces and its own orientation of the contact, which takes the strain. The learned potential PET-MAD chose each cell's endings and arrangement. Our DFT code then relaxed all but the semiconductor's middle in r²SCAN (PAW, 480 eV). A barrier joins r²SCAN's Fermi level to the bulk's HSE06 band edges through the electrostatic potential in that middle, with spin–orbit coupling in the valence edge. It and the interface energy are means of the cell's two interfaces. The interface energy is against the bulk semiconductor and the strained contact, whose strain energy is the learned potential's, at the chemical potentials given, which are in the middle of any range that is left free, and against the pure element for any added atoms. That with no reservoir has each cell at the potentials that favour it least, of those that the two crystals allow. A relaxation has settled once its forces are under 0.12 eV/Å and the next step promises under 0.03 eV, or once they are under 0.35 eV/Å and two steps have gained under 0.03 eV.", "check_against_measurements": {"summary": "This method failed its comparison with measurements on such contacts. Against published hole barriers of 38 contacts on bare or terminated diamond, it was 0.62 eV off (root mean square), and 0.31 eV too high on average. The difference between two contacts or terminations was 0.66 eV off, which ties with the 0.67 eV of predicting none. Compounds and interface energies are unchecked. That comparison came before terminated faces were made to keep their order, and a rerun of most of those cases was no better. The calculated gap is 5.30 eV, against a measured 5.47 (as quoted by Baumann and Nemanich, Journal of Applied Physics 83, 2072, 1998). So these values are this method's, and aren't known to be a real contact's.", "properties": {}}, "notes": ["with one cell, the barrier is that of the arrangement found, and another search could give a different one", "every interface is clean and at 0 K; the search lets the outer 3 to 4 Å of each crystal mix, which for a reactive metal can take up most or all of the contact, as that may be only 11 Å thick", "the search is short and can miss the lowest arrangement, and the barriers have no image lowering or band bending", "the k-mesh is shifted to leave out the zone's centre, so states at a band's very edge aren't sampled; a negative barrier means that the Fermi level lies in the band, and its size is rough", "VASP supplied the band edges' small steps from the k-mesh to the true extrema, and the spin–orbit shift", "each face has one terminating atom for each of its outer atoms, and the search favoured arrangements that keep that layer on it under the contact"], "electron_barrier_eV": 3.96, "hole_barrier_eV": 1.34, "hse06_band_gap_eV": 5.3, "interface_energy_J_per_m2": 1.41, "interface_energy_with_no_reservoir_J_per_m2": 1.48, "values_are": "means over the cells", "cells_without_a_result": 0, "barrier_standard_error_eV": 0.17, "barrier_standard_error_is": "from the 0.17 eV by which such a contact's cells usually scatter", "chemical_potentials_against_the_elements_eV": {"C": 0.0, "Ti": -0.12, "Cr": -0.06}, "cells": [{"contact_face": "(10-10)", "contact_strains_percent": [3.7, -3.0], "area_angstrom2": 38.0, "formula": "C120Cr26N12Ti16", "electron_barrier_eV": 3.96, "hole_barrier_eV": 1.34, "interface_energy_J_per_m2": 1.41, "k_mesh": [6, 4, 1], "largest_force_eV_per_angstrom": 0.205, "relaxation_settled": true, "thickest_mixed_layer_angstrom": 0.0, "contact_atoms": 42, "contact_atoms_over_3.6_angstrom_from_the_semiconductors": 30, "structure_from_the_learned_potential": {"lattice_angstrom": [[5.035, 0.0, 0.0], [0.0, 7.553, 0.0], [2.519, 2.496, 34.343]], "species": ["Cr", "Cr", "Cr", "Cr", "Cr", "Ti", "Ti", "Cr", "Ti", "Ti", "N", "N", "N", "N", "N", "N", "C", "C", "C", "C", "C", "C", "C", "C", "C", "C", "C", "C", "C", "C", "C", "C", "C", "C", "C", "C", "C", "C", "C", "C", "C", "C", "C", "C", "C", "C", "C", "C", "C", "C", "C", "C", "C", "C", "C", "C", "C", "C", "C", "C", "C", "C", "C", "C", "C", "C", "C", "C", "C", "C", "C", "C", "C", "C", "C", "C", "C", "C", "C", "C", "C", "C", "C", "C", "C", "C", "C", "C", "C", "C", "C", "C", "C", "C", "C", "C", "C", "C", "C", "C", "C", "C", "C", "C", "C", "C", "C", "C", "C", "C", "C", "C", "C", "C", "C", "C", "C", "C", "C", "C", "C", "C", "C", "C", "C", "C", "C", "C", "C", "C", "C", "C", "C", "C", "C", "C", "N", "N", "N", "N", "N", "N", "Ti", "Ti", "Cr", "Ti", "Ti", "Cr", "Cr", "Cr", "Cr", "Cr", "Cr", "Cr", "Ti", "Ti", "Cr", "Cr", "Ti", "Ti", "Cr", "Cr", "Cr", "Cr", "Cr", "Cr", "Ti", "Ti", "Cr", "Cr", "Ti", "Ti", "Cr", "Cr"], "cartesian_positions_angstrom": [[0.031, 0.708, -12.514], [5.005, 4.359, -12.513], [1.257, 6.301, -12.019], [3.775, 6.323, -12.015], [0.005, 2.531, -10.988], [2.311, 3.89, -10.709], [2.729, 1.18, -10.705], [2.519, 6.306, -10.097], [4.758, 4.915, -9.79], [0.278, 0.142, -9.791], [3.798, 3.089, -9.568], [1.233, 1.966, -9.563], [3.761, 1.066, -8.794], [1.278, 4.0, -8.792], [3.776, 6.358, -8.686], [1.258, 6.254, -8.691], [3.786, 2.385, -8.223], [1.264, 2.678, -8.224], [3.817, 5.159, -7.909], [1.216, 7.443, -7.905], [3.744, 7.544, -7.881], [1.297, 5.074, -7.88], [2.517, 2.525, -7.277], [0.005, 2.522, -7.272], [2.559, 5.05, -7.058], [2.48, 7.55, -7.058], [5.028, 7.527, -7.02], [0.01, 5.071, -7.029], [2.532, 3.76, -6.278], [2.503, 1.286, -6.275], [5.034, 3.764, -6.261], [0.003, 1.282, -6.26], [2.521, 6.302, -6.161], [5.031, 6.296, -6.126], [1.265, 3.756, -5.37], [1.258, 1.286, -5.364], [3.772, 1.284, -5.367], [3.774, 3.752, -5.358], [3.773, 6.297, -5.283], [1.262, 6.295, -5.299], [3.776, 2.513, -4.457], [1.258, 2.523, -4.459], [1.261, 5.028, -4.448], [1.264, 0.009, -4.448], [3.772, 0.016, -4.448], [3.776, 5.029, -4.44], [2.518, 0.0, -3.561], [2.518, 2.518, -3.561], [2.518, 5.036, -3.561], [0.0, 0.0, -3.561], [0.0, 2.518, -3.561], [0.0, 5.036, -3.561], [2.518, 1.259, -2.67], [2.518, 3.777, -2.67], [2.518, 6.294, -2.67], [0.0, 1.259, -2.67], [0.0, 3.777, -2.67], [5.036, 6.294, -2.67], [3.777, 6.294, -1.78], [3.777, 1.259, -1.78], [3.777, 3.777, -1.78], [1.259, 6.294, -1.78], [1.259, 1.259, -1.78], [1.259, 3.777, -1.78], [3.777, 7.553, -0.89], [3.777, 2.518, -0.89], [3.777, 5.036, -0.89], [1.259, 7.553, -0.89], [1.259, 2.518, -0.89], [1.259, 5.036, -0.89], [0.0, 5.036, 0.0], [0.0, 0.0, 0.0], [0.0, 2.518, 0.0], [2.518, 5.036, 0.0], [2.518, 0.0, 0.0], [2.518, 2.518, 0.0], [0.0, 6.294, 0.89], [0.0, 1.259, 0.89], [0.0, 3.777, 0.89], [2.518, 6.294, 0.89], [2.518, 1.259, 0.89], [2.518, 3.777, 0.89], [1.259, 3.777, 1.78], [1.259, 6.294, 1.78], [1.259, 1.259, 1.78], [3.777, 3.777, 1.78], [3.777, 6.294, 1.78], [3.777, 1.259, 1.78], [1.259, 5.036, 2.67], [1.259, 7.553, 2.67], [1.259, 2.518, 2.67], [3.777, 5.036, 2.67], [3.777, 7.553, 2.67], [3.777, 2.518, 2.67], [2.518, 2.518, 3.561], [2.518, 5.036, 3.561], [2.518, 0.0, 3.561], [5.036, 2.518, 3.561], [5.036, 5.036, 3.561], [5.036, 0.0, 3.561], [5.028, 3.763, 4.443], [-0.003, 6.309, 4.445], [2.512, 3.765, 4.444], [2.518, 6.308, 4.442], [0.001, 1.258, 4.449], [2.516, 1.259, 4.452], [1.248, 3.758, 5.327], [3.778, 6.307, 5.333], [3.773, 3.756, 5.332], [1.258, 6.304, 5.327], [3.777, 1.261, 5.346], [1.255, 1.258, 5.344], [1.255, 5.033, 6.174], [3.778, 5.031, 6.17], [3.777, 0.028, 6.252], [3.784, 2.49, 6.264], [1.265, 2.488, 6.252], [1.249, 0.022, 6.253], [2.519, 5.027, 7.016], [-0.003, 5.027, 7.046], [2.52, 0.022, 7.148], [2.513, 2.493, 7.151], [0.023, 2.494, 7.163], [5.016, 0.02, 7.165], [2.501, 6.263, 7.905], [2.53, 3.801, 7.914], [0.042, 3.783, 7.952], [4.992, 6.281, 7.946], [5.04, 1.258, 8.165], [2.517, 1.256, 8.162], [1.22, 6.264, 8.768], [3.812, 3.793, 8.773], [1.306, 3.896, 8.794], [3.725, 6.164, 8.788], [3.777, 1.401, 9.115], [1.267, 1.102, 9.118], [3.772, 4.976, 9.579], [1.262, 5.085, 9.581], [3.796, 2.72, 9.685], [1.238, 7.335, 9.682], [3.748, 0.69, 10.458], [1.284, 1.816, 10.461], [2.792, 6.419, 10.675], [2.241, 3.637, 10.677], [5.034, 5.029, 10.993], [0.205, 7.453, 11.597], [4.829, 2.611, 11.602], [2.518, 1.251, 11.884], [1.258, 5.041, 12.904], [3.772, 5.02, 12.907], [2.486, 3.081, 13.403], [2.545, 6.979, 13.405], [3.818, 1.259, 14.074], [1.214, 1.251, 14.076], [5.042, 6.497, 14.816], [5.027, 3.564, 14.814], [2.515, 5.032, 14.874], [5.034, 1.255, 16.168], [2.521, 7.379, 16.203], [2.513, 2.68, 16.204], [3.751, 5.031, 16.909], [1.28, 5.03, 16.91], [5.033, 6.918, 17.618], [5.034, 3.142, 17.617], [1.28, 1.254, 18.327], [3.752, 1.254, 18.328], [2.515, 6.457, 19.032], [2.523, 3.603, 19.031], [5.035, 5.031, 19.071], [2.519, 1.254, 20.361], [5.029, 7.34, 20.42], [5.045, 2.719, 20.419], [1.217, 5.026, 21.162], [3.82, 5.035, 21.164]]}, "structure_relaxed_in_r2scan": {"lattice_angstrom": [[5.035, 0.0, 0.0], [0.0, 7.553, 0.0], [2.516, 2.51, 34.285]], "species": ["Cr", "Cr", "Cr", "Cr", "Cr", "Ti", "Ti", "Cr", "Ti", "Ti", "N", "N", "N", "N", "N", "N", "C", "C", "C", "C", "C", "C", "C", "C", "C", "C", "C", "C", "C", "C", "C", "C", "C", "C", "C", "C", "C", "C", "C", "C", "C", "C", "C", "C", "C", "C", "C", "C", "C", "C", "C", "C", "C", "C", "C", "C", "C", "C", "C", "C", "C", "C", "C", "C", "C", "C", "C", "C", "C", "C", "C", "C", "C", "C", "C", "C", "C", "C", "C", "C", "C", "C", "C", "C", "C", "C", "C", "C", "C", "C", "C", "C", "C", "C", "C", "C", "C", "C", "C", "C", "C", "C", "C", "C", "C", "C", "C", "C", "C", "C", "C", "C", "C", "C", "C", "C", "C", "C", "C", "C", "C", "C", "C", "C", "C", "C", "C", "C", "C", "C", "C", "C", "C", "C", "C", "C", "N", "N", "N", "N", "N", "N", "Ti", "Ti", "Cr", "Ti", "Ti", "Cr", "Cr", "Cr", "Cr", "Cr", "Cr", "Cr", "Ti", "Ti", "Cr", "Cr", "Ti", "Ti", "Cr", "Cr", "Cr", "Cr", "Cr", "Cr", "Ti", "Ti", "Cr", "Cr", "Ti", "Ti", "Cr", "Cr"], "cartesian_positions_angstrom": [[0.026, 0.682, -12.478], [5.01, 4.361, -12.479], [1.283, 6.278, -12.024], [3.753, 6.319, -12.024], [0.002, 2.52, -10.957], [2.363, 3.915, -10.784], [2.676, 1.127, -10.782], [2.518, 6.295, -10.112], [4.789, 4.913, -9.8], [0.249, 0.125, -9.8], [3.805, 3.11, -9.564], [1.229, 1.925, -9.561], [3.757, 1.042, -8.828], [1.279, 3.994, -8.83], [3.781, 6.325, -8.684], [1.254, 6.263, -8.684], [3.777, 2.37, -8.244], [1.257, 2.668, -8.243], [3.828, 5.146, -7.906], [1.209, 7.441, -7.905], [3.738, 7.528, -7.895], [1.299, 5.06, -7.893], [2.517, 2.519, -7.294], [-0.002, 2.517, -7.287], [2.562, 5.048, -7.069], [2.476, 7.542, -7.071], [5.018, 7.526, -7.035], [0.017, 5.063, -7.034], [2.535, 3.756, -6.28], [2.501, 1.28, -6.283], [5.032, 3.756, -6.27], [0.003, 1.278, -6.269], [2.517, 6.296, -6.164], [5.035, 6.295, -6.138], [1.264, 3.751, -5.373], [1.258, 1.287, -5.366], [3.769, 1.284, -5.373], [3.78, 3.749, -5.365], [3.774, 6.292, -5.291], [1.261, 6.296, -5.292], [3.776, 2.515, -4.459], [1.26, 2.52, -4.46], [1.261, 5.024, -4.449], [1.262, 0.012, -4.446], [3.774, 0.011, -4.449], [3.774, 5.024, -4.445], [2.518, 0.0, -3.561], [2.518, 2.518, -3.561], [2.518, 5.036, -3.561], [0.0, 0.0, -3.561], [0.0, 2.518, -3.561], [0.0, 5.036, -3.561], [2.518, 1.259, -2.67], [2.518, 3.777, -2.67], [2.518, 6.294, -2.67], [0.0, 1.259, -2.67], [0.0, 3.777, -2.67], [5.036, 6.294, -2.67], [3.777, 6.294, -1.78], [3.777, 1.259, -1.78], [3.777, 3.777, -1.78], [1.259, 6.294, -1.78], [1.259, 1.259, -1.78], [1.259, 3.777, -1.78], [3.777, 7.553, -0.89], [3.777, 2.518, -0.89], [3.777, 5.036, -0.89], [1.259, 7.553, -0.89], [1.259, 2.518, -0.89], [1.259, 5.036, -0.89], [0.0, 5.036, 0.0], [0.0, 0.0, 0.0], [0.0, 2.518, 0.0], [2.518, 5.036, 0.0], [2.518, 0.0, 0.0], [2.518, 2.518, 0.0], [0.0, 6.294, 0.89], [0.0, 1.259, 0.89], [0.0, 3.777, 0.89], [2.518, 6.294, 0.89], [2.518, 1.259, 0.89], [2.518, 3.777, 0.89], [1.259, 3.777, 1.78], [1.259, 6.294, 1.78], [1.259, 1.259, 1.78], [3.777, 3.777, 1.78], [3.777, 6.294, 1.78], [3.777, 1.259, 1.78], [1.259, 5.036, 2.67], [1.259, 7.553, 2.67], [1.259, 2.518, 2.67], [3.777, 5.036, 2.67], [3.777, 7.553, 2.67], [3.777, 2.518, 2.67], [2.518, 2.518, 3.561], [2.518, 5.036, 3.561], [2.518, 0.0, 3.561], [5.036, 2.518, 3.561], [5.036, 5.036, 3.561], [5.036, 0.0, 3.561], [5.035, 3.762, 4.447], [-0.002, 6.309, 4.447], [2.52, 3.763, 4.449], [2.522, 6.308, 4.45], [-0.0, 1.259, 4.458], [2.518, 1.258, 4.459], [1.256, 3.761, 5.332], [3.781, 6.308, 5.339], [3.78, 3.76, 5.338], [1.257, 6.305, 5.332], [3.778, 1.265, 5.355], [1.258, 1.26, 5.354], [1.258, 5.032, 6.177], [3.781, 5.034, 6.18], [3.771, 0.031, 6.256], [3.781, 2.494, 6.269], [1.261, 2.493, 6.259], [1.255, 0.022, 6.258], [2.518, 5.036, 7.027], [0.003, 5.036, 7.054], [2.519, 0.021, 7.161], [2.513, 2.495, 7.166], [0.017, 2.494, 7.174], [5.02, 0.02, 7.165], [2.5, 6.268, 7.924], [2.537, 3.805, 7.924], [0.045, 3.788, 7.959], [4.99, 6.285, 7.958], [5.034, 1.253, 8.184], [2.517, 1.256, 8.183], [1.218, 6.27, 8.782], [3.817, 3.803, 8.783], [1.311, 3.891, 8.793], [3.726, 6.182, 8.794], [3.777, 1.408, 9.135], [1.257, 1.111, 9.136], [3.771, 5.005, 9.573], [1.265, 5.068, 9.574], [3.797, 2.737, 9.719], [1.238, 7.335, 9.719], [3.748, 0.668, 10.454], [1.288, 1.851, 10.454], [2.767, 6.419, 10.689], [2.269, 3.652, 10.689], [5.035, 5.034, 11.0], [0.158, 7.416, 11.673], [4.878, 2.652, 11.674], [2.518, 1.258, 11.85], [1.234, 5.055, 12.914], [3.8, 5.013, 12.914], [2.491, 3.098, 13.371], [2.543, 6.97, 13.371], [3.821, 1.255, 14.029], [1.213, 1.26, 14.03], [5.045, 6.503, 14.818], [5.024, 3.564, 14.818], [2.517, 5.034, 14.882], [5.035, 1.257, 16.128], [2.52, 7.388, 16.176], [2.515, 2.68, 16.176], [3.75, 5.031, 16.903], [1.284, 5.036, 16.903], [5.035, 6.922, 17.589], [5.035, 3.145, 17.59], [1.284, 1.26, 18.276], [3.751, 1.254, 18.276], [2.515, 6.456, 19.003], [2.52, 3.611, 19.003], [5.035, 5.033, 19.052], [2.517, 1.256, 20.295], [5.025, 7.339, 20.36], [5.045, 2.726, 20.361], [1.212, 5.035, 21.148], [3.822, 5.03, 21.15]]}}], "notes_on_the_results": {"notes": ["the search could add or remove atoms at the chemical potentials given, as if from a reservoir, and the interface energy includes what that gained; had the two crystals been their only source, with pure elements left over, the same cells would give 1.48 J/m², or less if those elements reacted in turn"]}, "run_times": ["structure search with the learned potential PET-MAD (174 atoms): 1,367 s on 16 vCPUs (AMD EPYC).", "r²SCAN relaxation in our DFT code (174 atoms): 408 s on 16 vCPUs (AMD EPYC).", "r²SCAN single point in our DFT code (174 atoms): 682 s on 16 vCPUs (AMD EPYC)."]}